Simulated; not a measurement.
{"formula": "CoSbSe", "space_group": "P2_13", "property": "refractive index and optical absorption", "method": {"name": "r²SCAN by independent particles, moved to HSE06's gap, without excitons, local fields, phonons or spin–orbit coupling", "program": "dft", "known_error": "In our tests on 54 crystals with direct gaps over 1.2 eV, it missed the refractive index measured below the gap by 3% on average, while Abbe numbers were about a quarter too high, and absorption near the edge was often only half the measured."}, "notes": ["If p, d or f levels of Sb form a band edge, spin–orbit coupling mixes them, which can brighten a weak or forbidden transition, though not one that parity forbids.", "The onsets share the error of HSE06's gap. In our tests on eight compounds of Cr, Fe, Co or Ni without moments, HSE06's gap was always wider than the measured one, by 0.5 to 2.3 eV, about as much as it lay above plain r²SCAN's.", "Coordinates of k are in the reciprocal axes of the conventional cell."], "caution": "Some of these results are doubtful; see the notes after them.", "values": {"refractive_index_at_long_wavelengths": 4.36, "electronic_permittivity": 19.0, "refractive_index_at_589_nm": 5.87, "abbe_number": null, "onset_of_direct_absorption_at_1_per_μm_eV": 1.36, "onset_above_band_gap_eV": 0.13, "onset_of_direct_absorption_at_10_per_μm_eV": 1.73, "direct_absorption_at_589_nm_per_μm": 50, "efficiency_of_an_ideal_solar_cell_0.5_μm_thick_by_direct_absorption_percent": 29.2}, "structure": {"cell": {"a": 6.006}, "sites": [["Co", "4a", 0.2583, 0.2583, 0.2583], ["Sb", "4a", 0.6218, 0.6218, 0.6218], ["Se", "4a", 0.8751, 0.8751, 0.8751]], "relaxed_in": "r²SCAN", "starting_structure": "a calculated one from the Alexandria database"}, "ground_state": {"method": "r²SCAN", "program": "dft", "energy_above_hull_meV_per_atom": 26, "magnetic_order": "none"}, "notes_on_the_results": {"notes": ["Every transition is moved up by 0.50 eV, which makes the least direct gap 1.35 eV, as in HSE06. The band gap in HSE06 is 1.22 eV, and without phonons nothing is absorbed between the two.", "The transition across r²SCAN's least direct gap, at a point near k = (0.23, 0, 0.03), is weak: its Kane energy 2|p|²/m is 0.18 eV, as a mean over polarisations. The first transition at that point whose mean Kane energy is 1 eV or more lies 2.06 eV higher.", "Up to 8 eV, the mean ε₂, smoothed by 0.1 eV, has peaks of 25 at 2.6 eV and 6.7 at 7.2 eV.", "Light of 589 nm lies above the direct gap, so the index there is the real part of a complex one, which we haven't tested and which can change fast with the wavelength. The index doesn't rise from 656 nm to 486, where it is 5.76 and 4.98, so it has no Abbe number.", "Sunlight (AM1.5G) offers 38.8 mA/cm² above the band gap of 1.22 eV, of which a film 500 nm thick on a mirror, with no reflection at its front, absorbs 34.2 by direct transitions. With only the radiative loss of a perfect absorber with that gap, a film's efficiency would be 29.2%.", "Spin–orbit coupling, which is left out, narrows the band gap by 0.05 eV, but hardly changes the least direct one.", "If this gap lies between the filled and the empty d levels of Co, HSE06 may overstate it, since in pyrite it sets such levels over 1 eV farther apart than GW does (Zhang and Jiang, 2021, Front. Chem. 9, 747972). The onsets would then be too high, and the index too low.", "The remaining notes are on the crystal's structure and ground state.", "The crystal lies 26 meV per atom above another structure of this formula, one built by analogy with a form of CoSbS, in space group Pmn2_1.", "Without spin–orbit coupling, a narrow gap in r²SCAN of a compound of Sb, Te, Hg or Tl can be too wide as well as too narrow."]}, "run_times": {"this_property": ["HSE06 single point with band energies (12 atoms, 5×5×5 k-mesh, bands at 6 k-points): 73 s on 16 vCPUs (Intel Xeon).", "r²SCAN single point with independent-particle optics (12 atoms, 250 k-points, 160 bands, k·p interpolation between the k-points): 94 s on 4 vCPUs (Intel Xeon).", "r²SCAN single point with independent-particle optics (12 atoms, 250 k-points, 1 k-point for the optics, 37 empty bands): 31 s on 4 vCPUs (AMD EPYC).", "Together these used 28 vCPU-minutes."]}}